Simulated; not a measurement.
{"formula": "Ce2Br5F2", "space_group": "Cmmm", "property": "Bader charges", "method": {"name": "r²SCAN+U (U = 1 eV on Ce), with Bader's analysis of the density", "program": "our DFT code", "known_error": "In our tests on over 100 crystals, our DFT code's and VASP's mean charges of an element differed by 0.01 e in the median, and by about 0.3 e at most, in perchlorates, where our DFT code's match a calculation with all the electrons."}, "notes": ["A Bader charge is not an oxidation state: in a salt it's usually smaller, and in an alloy it also counts how the atoms share the space.", "Our own script averages the atoms' charges, and gives any maximum of the density on a bond between two like atoms of a non-metal or metalloid to those atoms.", "Electrons between the atoms, as in an electride, count as an atom's unless the density has a maximum there.", "The remaining notes are on the crystal's structure and ground state.", "r²SCAN+U can choose the wrong magnetic order, or give one to a crystal that really has none."], "caution": "The crystal's structure or ground state is in some doubt; see the notes after the results.", "structure": {"cell": {"a": 9.031, "b": 14.811, "c": 4.509}, "sites": [["Ce", "4i", 0, 0.1992, 0], ["Br", "2a", 0, 0, 0], ["Br", "8p", 0.189, 0.3604, 0], ["F", "4j", 0, 0.1985, 0.5]], "relaxed_in": "r²SCAN+U (U = 1 eV on Ce)", "starting_structure": "a calculated one, made by putting other elements into a structure from the Materials Project or the Crystallography Open Database and relaxing it with the learned potential PET-OMat"}, "values": {"mean_charges_e": {"Ce": 2.24, "Br": -0.6, "F": -0.75}, "mean_basin_volumes_Å3": {"Ce": 18.6, "Br": 39.5, "F": 18.0}}, "ground_state": {"method": "r²SCAN+U", "program": "our DFT code", "energy_above_hull_meV_per_atom": 88, "magnetic_order": "ferromagnetic", "kind_of_order_is_decided_in_this_method": false}, "notes_on_the_results": {"notes": ["The basins leave out 10% of the cell, where the density is under 0.001 electrons per bohr³.", "The remaining notes are on the crystal's structure and ground state.", "The magnetic order is undecided, since the lowest states are too close to rank with confidence.", "The crystal comes out as a metal with its U, which suits insulators: a U favours moments, and an order of charges or orbitals that would open a gap can be missed."]}, "run_times": {"this_property": ["Our DFT code, r²SCAN+U single point with Bader charges (9 atoms, 384 k-points, spin-polarised): 1.9 min on 16 vCPUs (Intel Xeon)."]}}